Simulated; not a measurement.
{"formula": "Ni2HfAl", "space_group": "Fm-3m", "property": "an error bar on a formation energy", "method": {"name": "BEEF-vdW's ensemble, starting from the crystal as relaxed in r²SCAN", "program": "VASP 6.6.1", "settings": {"compare": "elements"}, "run_in": "BEEF-vdW", "as_run": ["Energies in BEEF-vdW, by VASP. Each spread is one standard deviation over its ensemble of functionals, with the structures and densities held.", "The crystal was relaxed again in BEEF-vdW, without spin, as its ground state had no moments, and its volume grew by 3.4%."], "by_quantity": ["formation energy: BEEF-vdW, with its ensemble's spread"], "in_general": "The crystal, its elements and competing phases are relaxed in BEEF-vdW, which has an ensemble of variants (Wellendorff et al., 2012). All variants are GGAs with the same dispersion, so their spread misses shared errors. Of our 124 nonmagnetic compounds, 65% had a measured enthalpy within one spread. BEEF-vdW's formation enthalpies averaged 0.18 eV per atom too shallow for insulators, 0.12 for carbides, nitrides and borides, and about right for intermetallics. VASP gives the energies, their parts, forces and stresses, and ASE makes the ensemble's members from the parts. Our own scripts step the structures to their minima, take differences between phases, and work out the members' spread and shares."}, "notes": ["Energies in BEEF-vdW, by VASP. Each spread is one standard deviation over its ensemble of functionals, with the structures and densities held.", "It wasn't set against any competing phase."], "structure": {"cell": {"a": 6.042}, "sites": [["Ni", "8c", 0.25, 0.25, 0.25], ["Hf", "4a", 0, 0, 0], ["Al", "4b", 0.5, 0.5, 0.5]], "relaxed_in": "r²SCAN", "starting_structure": "a calculated one from the Materials Project"}, "values": {"formation_energy_in_BEEF-vdW_in_eV_per_atom": -0.633, "spread_of_the_formation_energy_over_BEEF-vdW's_ensemble_in_eV_per_atom": 0.04}, "notes_on_the_results": {"notes": ["The crystal was relaxed again in BEEF-vdW, without spin, as its ground state had no moments, and its volume grew by 3.4%.", "Formation energy: −0.633 eV per atom, with a spread of 0.040, from ferromagnetic fcc Ni (space group Fm-3m), hcp Hf (space group P6_3/mmc) and fcc Al (space group Fm-3m)."], "on_the_method": {"uncertainty_of_the_calculation": {"formation energy": "0.04 eV per atom"}}}, "run_times": {"this_calculation": ["VASP, BEEF-vdW single point (4 atoms, 5×5×5 k-mesh, light settings): 10 s on 16 vCPUs (Intel Xeon).", "The learned potential PET-OMat, finite-difference Hessian to precondition DFT's relaxation, 2 runs (4 atoms): 16 to 17 s each on 4 vCPUs (Intel Xeon).", "VASP, BEEF-vdW relaxation, 2 runs (4 atoms, 3 steps): 43 s (7×7×7 k-mesh) and 2.2 min (2,000 k-points) on 16 vCPUs.", "VASP, BEEF-vdW single point with its error ensemble, 4 runs: from 16 s (1 atom, 19×19×19 k-mesh) to 77 s (2 atoms, 3,179 k-points) on 16 vCPUs, summing to 2.8 min.", "Together these used 97 vCPU-minutes."]}}